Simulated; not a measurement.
{"what": "The passage of one Pd atom through monolayer 1H-NbS₂ with one S vacancy in the upper face.", "series": ["Metals through monolayer 1H-NbS₂ with one S vacancy in the upper face (the metal changes)", "Pd through openings in monolayer 1H-NbS₂ (the opening changes)", "Pd through sheets with one chalcogen vacancy in the upper face (the sheet changes)"], "method": "Plane-wave PAW DFT in our DFT code, with a smooth cutoff about 390 eV, Gaussian smearing of 0.1 eV, a dipole correction and a search for lower electronic states at each minimum and top. Structures, and every value that names no other method, are from rev-vdW-DF2 on a shifted 2×2 k-mesh, at its own lattice constant. The values of r²SCAN+rVV10, RPBE are single points at those structures, and not their own minima or saddles. RPBE has no dispersion. In our tests r²SCAN+rVV10 made cells of this sheet magnetic with no guest, which is probably false and makes that method's values noisy. Each value under energies includes the change that rev-vdW-DF2 gave on a shifted 4×4 k-mesh. The periodic cell is neutral, with one guest, and the sheet free-standing, with no substrate, metal film or field. Energies are static, with no zero-point or thermal terms, and with collinear spin and no spin–orbit coupling.", "search": "The learned potential PET-MAD-S 1.6 proposed the structures: it dropped the atom on up to ten spots of each face (or of one, where they're alike) and put it at 16 random places in the sheet, all within 2.5 Å of the defect's middle, and relaxed 14 ways through, of which 2 had their minima relaxed in DFT. The minima and tops given here were then relaxed in rev-vdW-DF2, with every atom free and the cell fixed, the tops by a climbing elastic band. The atom was also dropped into the widest channel in rev-vdW-DF2 itself. The path is the lowest over all those hops, which may be joined through copies by symmetry. Hops that looked far lower than the highest weren't climbed. No path was tried on which the atom stays behind in place of one of the sheet's, so a lower route may exist. The landings and the path were chosen on the coarser k-mesh. In choosing the deepest minimum, one more within 0.15 eV of the lowest was also compared on the finer one.", "lab_check": "The barriers are unchecked, as we found no measured one for a metal's passage through a known opening. Against related measurements, mostly on supported sheets or bulk crystals, r²SCAN+rVV10 missed two of our marks. Taking a top under the free atom's energy plus 0.3 eV as passable, it gave 4 of 5 reported outcomes (3 of them inferred with DFT's help), but not the only one that was blocked, Au at bilayer silica. For K on graphene it gave a binding 46% (0.46 eV) stronger, and a height just over 7% lower, than those on graphite, against marks of 25% and 7%. It met our marks on 6 bond lengths in graphene's holes (1.2% off on average; 4 are EXAFS fits of N-doped carbon powders) and on adatoms' sites and magnetism (5 of 6 right, but not Co's site).", "known_errors": "The search can miss a lower path or minimum. A second one, with other random starts and twice the effort, moved 5 of 58 random cases' barriers by over 0.1 eV: one down by 0.4 eV (53%), and four up by 8 to 14%. Another learned potential led DFT to a barrier over 0.1 eV lower in 2 of 27 (by 4 to 5%), and to such a deeper minimum in 1 of 28 (by 7% of its binding). Cells about twice as large moved 10 barriers by 0.05 eV on average (1.5% of their mean, but 45% of the smallest), and their binding energies by up to 7%, though the cases that depend most on the k-mesh weren't among them. In 4 cases VASP, on the same structures, differed by up to 0.02 eV in the barrier (at most 8%) and up to 0.13 eV in the binding energy (29% of that one).", "definitions": "A minimum counts if the guest has pulled none of the sheet's atoms from its place and lies within 3.3 Å of the defect's axis, or else only where no other was found. A landing is the lowest such one that an atom dropped from that side relaxed into, which can lie within the sheet, or at which the proposed paths stopped at over 2.1 Å from the middle on that side, if the way from there has the same top. A barrier is the path's top over that landing, so it leaves out the energy to get away again afterwards. The binding energy is the free atom's and the empty sheet's, less that of the deepest minimum that counts, which needn't lie on the path. A height is over the sheet's middle plane, as that lies about the atom. The solid metal is fcc Pd.", "empty_sheet": {"cell": "Nb16S31", "unstrained_lattice_constant_A": 3.332, "faces_are_alike": false, "widest_straight_channel_radius_to_the_nuclei_A": 1.91, "cell_moment_muB": {"rev-vdW-DF2": 0.0, "r²SCAN+rVV10": 0.02, "RPBE": 0.0}, "work_function_of_the_upper_face_eV": 6.08, "about": "This is the lowest form that was found from starts near the plain cut. One whose atoms have hopped to other sites could be lower.", "largest_move_as_the_opening_relaxed_A": 0.56}, "free_atom_moment_muB": {"rev-vdW-DF2": 0.0, "r²SCAN+rVV10": 0.0, "RPBE": 0.0}, "outcome": "On the way from below the atom meets a trap, out of which it has to climb about 2.0 eV in rev-vdW-DF2, more than the barrier from that side.", "energies": {"barrier_from_above_eV": {"rev-vdW-DF2": 1.94, "r²SCAN+rVV10": 2.12, "RPBE": 1.89}, "barrier_from_below_eV": {"rev-vdW-DF2": 1.55, "r²SCAN+rVV10": 1.68, "RPBE": 1.51}, "binding_energy_eV": {"rev-vdW-DF2": 3.68, "r²SCAN+rVV10": 4.03, "RPBE": 2.74}, "top_over_the_free_atom_eV": {"rev-vdW-DF2": -1.74, "r²SCAN+rVV10": -1.91, "RPBE": -0.85}, "deepest_minimum_over_the_solid_metal_eV": {"rev-vdW-DF2": 0.34}, "top_over_the_solid_metal_eV": {"rev-vdW-DF2": 2.28}, "deepest_minimum_over_an_adatom_on_the_perfect_sheet_eV": {"rev-vdW-DF2": -0.37, "r²SCAN+rVV10": -0.73, "RPBE": -0.29}, "top_over_an_adatom_on_the_perfect_sheet_eV": {"rev-vdW-DF2": 1.57, "r²SCAN+rVV10": 1.39, "RPBE": 1.6}}, "agreement": {"barrier_from_above": "The 3 functionals span 0.23 eV (12% of rev-vdW-DF2's value), and agree on the sign.", "binding_energy": "The 3 functionals span 1.29 eV (35% of rev-vdW-DF2's value), and agree on the sign.", "top_over_the_free_atom": "The 3 functionals span 1.06 eV (61% of rev-vdW-DF2's value), and agree on the sign."}, "rates": {"about": "log₁₀ of the passages a second of an atom at the upper landing, by Arrhenius's law with an assumed, and not calculated, attempt frequency of 10¹³ per second. It leaves out getting away on the far side, and the atom's leaving by easier ways.", "at_100_C": {"rev-vdW-DF2": -13.2, "r²SCAN+rVV10": -15.6, "RPBE": -12.5, "spread_in_decades": 3.1}, "at_400_C": {"rev-vdW-DF2": -1.5, "r²SCAN+rVV10": -2.9, "RPBE": -1.2, "spread_in_decades": 1.7}}, "landing_from_above": {"height_A": 1.64, "nearest_neighbours_A": {"Nb": [2.64, 2.65, 2.65]}, "guest_hirshfeld_moment_muB": 0.0, "guest_bader_charge_e": -0.36, "largest_move_of_a_sheet_atom_A": 0.54, "cell_moment_muB": {"rev-vdW-DF2": 0.0, "r²SCAN+rVV10": 2.28, "RPBE": 1.32}, "work_function_of_the_upper_face_eV": 6.06}, "landing_from_below": {"height_A": -2.14, "nearest_neighbours_A": {"S": [2.29, 2.36, 2.36], "Nb": [2.8, 2.8, 3.04]}, "guest_hirshfeld_moment_muB": 0.0, "guest_bader_charge_e": 0.08, "largest_move_of_a_sheet_atom_A": 0.31, "cell_moment_muB": {"rev-vdW-DF2": 0.0, "r²SCAN+rVV10": 1.62, "RPBE": 0.0}, "work_function_of_the_upper_face_eV": 6.03}, "top_of_the_path": {"height_A": -0.22, "nearest_neighbours_A": {"S": [2.31, 2.38, 2.6], "Nb": [2.72, 2.72, 2.77]}, "guest_hirshfeld_moment_muB": 0.0, "guest_bader_charge_e": -0.1, "sheet_bonds_opened": ["Nb–S from 2.38 to 4.30 Å", "Nb–S from 2.43 to 3.67 Å", "Nb–S from 2.49 to 4.45 Å"], "sheet_bonds_made": ["Nb–S from 3.93 to 2.41 Å"], "largest_move_of_a_sheet_atom_A": 2.18, "cell_moment_muB": {"rev-vdW-DF2": 0.0, "r²SCAN+rVV10": 0.25, "RPBE": 0.0}, "work_function_of_the_upper_face_eV": 5.86, "energy_of_bending_the_sheet_alone_eV": 3.09}, "path": {"about": "From above to below, in rev-vdW-DF2, without the finer mesh. Energies count from the landing from above, and the images' include the smearing's entropy.", "steps": [{"minimum_eV": 0.0, "height_A": 1.64, "nearest_neighbours_A": {"Nb": [2.64, 2.65, 2.65]}}, {"hop": "climbed", "top_eV": 1.97, "images_height_A": [1.64, 1.21, 1.1, 0.65, 0.44, -0.22, -1.46, -1.66, -1.66], "images_eV": [0.0, 0.47, 1.03, 1.52, 1.49, 2.0, 1.56, 0.51, 0.0], "images_cell_moment_muB": [0, 0, 0, 0, 0, 0, 0, 0, 0]}, {"minimum_eV": 0.0, "height_A": -1.66, "nearest_neighbours_A": {"Nb": [2.64, 2.64, 2.65]}}, {"hop": "climbed", "top_eV": 0.53, "images_height_A": [-1.66, -1.47, -1.57, -1.82, -2.14], "images_eV": [0.0, 0.06, 0.23, 0.54, 0.44], "images_cell_moment_muB": [0, 0, 0, 0, 0]}, {"minimum_eV": 0.37, "height_A": -2.14, "nearest_neighbours_A": {"S": [2.29, 2.36, 2.36], "Nb": [2.8, 2.8, 3.04]}}], "crosses_this_far_from_the_axis_A": 1.5, "higher_paths_tops_eV": [2.8]}, "structures": {"about": "Cartesian positions in Å, from rev-vdW-DF2, of the guest and of 24 of the sheet's atoms about its way.", "cell": [[13.329, 0.0, 0.0], [-6.664, 11.543, 0.0], [0.0, 0.0, 17.0]], "empty": ["Nb -1.89 1.09 -0.05", "S 0.00 0.00 -1.00", "Nb -3.37 3.80 0.00", "S -1.65 2.89 1.57", "S -1.70 2.93 -1.62", "Nb 0.01 -2.19 -0.06", "S 1.67 -2.87 1.56", "S 1.69 -2.93 -1.63", "Nb 1.90 1.09 -0.06", "S 3.32 -0.01 1.56", "S 3.38 0.00 -1.63", "Nb 0.00 3.83 -0.02", "S 1.65 2.88 1.57", "S 1.69 2.93 -1.63", "S 0.00 5.74 1.56", "S 0.00 5.76 -1.57", "Nb 3.33 -1.92 -0.03", "Nb 3.37 3.80 0.00", "Nb -4.98 1.02 0.00", "S -3.33 -0.01 1.57", "S -3.38 0.00 -1.62", "Nb -3.31 -1.92 -0.02", "S -1.67 -2.87 1.57", "S -1.69 -2.93 -1.63"], "landing_from_above": ["Pd 0.00 0.00 1.61", "Nb -1.74 1.01 -0.10", "S 0.00 0.00 -1.54", "Nb -3.35 3.83 0.02", "S -1.63 2.85 1.55", "S -1.66 2.93 -1.59", "Nb 0.00 -2.02 -0.10", "S 1.66 -2.84 1.55", "S 1.71 -2.90 -1.60", "Nb 1.74 1.01 -0.10", "S 3.28 -0.02 1.55", "S 3.37 -0.03 -1.59", "Nb 0.00 3.88 -0.01", "S 1.63 2.85 1.55", "S 1.66 2.93 -1.59", "S 0.00 5.75 1.60", "S 0.00 5.79 -1.57", "Nb 3.37 -1.94 -0.01", "Nb 3.35 3.83 0.02", "Nb -5.00 0.99 0.02", "S -3.28 -0.01 1.55", "S -3.37 -0.03 -1.59", "Nb -3.36 -1.94 -0.01", "S -1.66 -2.83 1.55", "S -1.71 -2.90 -1.60"], "landing_from_below": ["Pd 0.00 1.62 -2.18", "Nb -1.93 1.16 -0.21", "S 0.00 -0.16 -0.74", "Nb -3.41 3.86 0.00", "S -1.62 2.89 1.43", "S -1.84 3.04 -1.79", "Nb 0.00 -2.28 0.20", "S 1.75 -2.92 1.69", "S 1.64 -2.94 -1.50", "Nb 1.92 1.16 -0.21", "S 3.27 0.01 1.51", "S 3.43 -0.04 -1.66", "Nb 0.00 3.90 -0.18", "S 1.62 2.89 1.43", "S 1.84 3.04 -1.79", "S 0.00 5.71 1.50", "S 0.00 5.83 -1.67", "Nb 3.32 -1.92 0.00", "Nb 3.41 3.86 0.00", "Nb -4.99 1.01 0.00", "S -3.27 0.01 1.51", "S -3.43 -0.04 -1.66", "Nb -3.32 -1.91 0.00", "S -1.75 -2.92 1.69", "S -1.64 -2.94 -1.50"], "top_of_the_path": ["Pd -0.62 1.36 -0.48", "Nb -3.17 1.07 -1.39", "S 0.06 -0.10 1.18", "Nb -3.28 3.99 0.05", "S -1.60 2.86 1.40", "S -1.72 2.96 -1.86", "Nb 0.08 -2.10 -0.12", "S 1.64 -2.92 1.55", "S 1.79 -2.85 -1.62", "Nb 1.94 1.12 0.41", "S 3.44 -0.08 1.82", "S 3.33 0.05 -1.36", "Nb 0.04 4.00 0.02", "S 1.73 3.08 1.73", "S 1.62 2.73 -1.43", "S 0.07 5.87 1.55", "S 0.02 5.77 -1.63", "Nb 3.38 -1.93 0.08", "Nb 3.39 3.90 0.04", "Nb -5.33 1.19 0.68", "S -3.28 0.01 0.74", "S -3.25 -0.66 -2.80", "Nb -3.30 -2.05 -0.58", "S -1.73 -2.84 1.28", "S -1.47 -3.01 -1.84"]}, "run_times": ["relaxation with rev-vdW-DF2 in our DFT code (3 atoms): 11 s on 8 vCPUs (AMD EPYC).", "starting structures, relaxed by the learned potential PET-MAD-S 1.6 (47 atoms): 49 s on 4 vCPUs (AMD EPYC).", "rev-vdW-DF2 relaxations in our DFT code, with searches for lower electronic states, 24 runs (47 to 48 atoms): 53 to 232 s each on 16 vCPUs (AMD EPYC, Intel Xeon).", "a search for resting places and paths, by the learned potential PET-MAD-S 1.6 (48 atoms): 521 s on 8 vCPUs (AMD EPYC).", "rev-vdW-DF2 climbing elastic band in our DFT code, with a search for lower electronic states at its top, 4 runs (48 atoms): 191 to 579 s each on 16 vCPUs (AMD EPYC).", "single points in our DFT code, with searches for lower electronic states, by rev-vdW-DF2, r²SCAN+rVV10, RPBE, 6 runs (1 to 48 atoms): 136 to 1,333 s each on 16 vCPUs (AMD EPYC, Intel Xeon).", "single points in our DFT code, with searches for lower electronic states, by rev-vdW-DF2 (47 atoms): 118 s on 16 vCPUs (Intel Xeon).", "rev-vdW-DF2 relaxation of the solid metal in our DFT code (1 atoms): 19 s on 8 vCPUs (AMD EPYC)."]}